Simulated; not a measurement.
{"step": "SiH4* + I* → SiH3* + HI*", "face": "Mo₅Si₃(110)", "about": "Part of a network of reactions for the thermal atomic layer deposition of Mo5Si3 on itself. The slab was cut from the crystal at rev-vdW-DF2's lattice (a = 9.661, c = 4.905 Å), and is 6.8 Å thick, with its lowest 39% of atoms held and Si outermost. In rev-vdW-DF2 it had the lowest surface energy of 18 endings of 3 low-index faces that aren't polar, each in its smallest cell, at chemical potentials midway between those of the film's equilibria with its two neighbouring solids. In rev-vdW-DF2's tests of this slab with Cl, CO and an adatom, a finer k-mesh than the energies' moved an energy of adsorption by up to 0.01 eV (0.7%), a wider cell (where the site was the same) by 0.010 eV (0.5%), and more held layers by 0.11 eV (5.8%), where the percentages are of those energies' mean size.", "method": "Plane-wave PAW DFT in our DFT code. rev-vdW-DF2 made the structures and vibrations, from starts that learned potentials proposed, and r²SCAN+rVV10, optB88-vdW and RPBE are single points on those structures. optB88-vdW is close kin to rev-vdW-DF2, so their agreement shows little, and RPBE has no dispersion, so it binds large fragments too weakly. A star marks what is adsorbed. Each fragment is alone in its cell on a clean face, where a film that grows is crowded and rough. Energies are electronic, with no zero-point energy unless they say so. The slab is Mo30Si24, with its lowest 21 atoms held, in a cell of 1.01 nm² by 27.5 Å, with a dipole correction. Its k-mesh is 2×2 shifted for structures and 3×3 for energies, which are extrapolated from a Gaussian smearing of 0.2 eV. Each energy had a search for lower electronic states. rev-vdW-DF2's also tested for a magnet, and the other methods have spin only where it found one. Wavenumbers are with the slab held still, so by the reduced mass the stretch of a bond to one of its atoms is too low, by up to about half where that atom is much the lighter. Reactants and products are each at their lowest found, and apart, from runs that aren't among those timed here. For a metal complex that any cycle doses, a whole silane, H2, O2, O3 and N2O, that is only among the forms in which it lands from the gas. Atoms count as bonded within 1.22 times the sum of their covalent radii plus 0.1 Å, and hollows of different stacking aren't told apart.", "search": "The learned potential PET-MAD began 36 scans and 80 guesses with the bonds half made, and refined the lowest. Another learned potential climbed from 32 copies of the lowest tops. DFT tried 1 of the lowest paths, and a lower one may exist. Moves between sites and conformers are taken to be faster than the step. One calculator jumped between all these structures, which is the likely cause of any warning on its trajectory's energy.", "known_errors": ["Against 15 barriers of small molecules on Ru, Rh, Ir and NiAl, derived from measurements (three are those of functionals that match molecular beams, one of them RPBE), the mean absolute error was 0.41 eV (46% of the mean size) in rev-vdW-DF2, 0.50 (55%) in r²SCAN+rVV10, 0.35 (39%) in optB88-vdW and 0.16 (18%) in RPBE. On average rev-vdW-DF2 put the 7 from the gas 0.56 eV (77%) too low, the 5 splittings on the surface 0.29 eV (31%) too low and the 3 recombinations 0.28 eV (22%) too high. In rev-vdW-DF2, 29 differences between them of over 0.2 eV (0.87 on average) were 58% off, and 86% had the right sign. So rev-vdW-DF2 missed our pass mark (0.2 eV and 25%, with differences under 50% off and 85% right in sign). RPBE met it. Trends between faces are barely tested. No measured case had a halogen, a precursor or a large ligand, or was on Mo or a silicide.", "A random 162 steps were searched again on PET-MAD alone, about three times as hard and from another seed. In rev-vdW-DF2 its top was over 0.1 eV lower (about 14% of a typical barrier) in 24, and that much higher in 11. Only 10 of the lower ones were converged saddles that lead to the products, and those were at most 0.5 eV lower.", "As a test of the program alone, VASP made r²SCAN+rVV10 single points on the same structures for 1099 steps of smaller fragments without spin. Its barriers differed from our DFT code's by a mean 0.004 eV (0.6% of their mean size), and by at most 0.03."], "outcome": "The top is a saddle that was converged on DFT's forces, with a negative curvature along its mode. DFT relaxations from its two sides gave the structures before and after it. Those could stop at 0.05 eV/Å, so either may be a shelf and no true minimum.", "top_above_the_reactants_eV": {"rev-vdW-DF2": 2.37, "r²SCAN+rVV10": 2.55, "optB88-vdW": 2.3, "RPBE": 2.19, "range": "0.36 eV, 15% of their mean size (0.25 eV without RPBE)"}, "reaction_energy_eV": {"rev-vdW-DF2": 1.27, "r²SCAN+rVV10": 1.35, "optB88-vdW": 1.27, "RPBE": 1.26, "range": "0.09 eV, 7% of their mean size (0.08 eV without RPBE)", "signs": "agree"}, "rates": {"about": "By transition-state theory, at kT/h over the highest in free energy of the top and the two sides, with no tunnelling, diffusion or count of equivalent paths. Where two fragments meet, a constant is per site, and is to be multiplied by both coverages. The adsorbate's atoms vibrate harmonically on a rigid slab, with imaginary modes and those under 50 cm⁻¹ raised to that, which understates the entropy of what is loosely bound.", "°C": [200, 300, 400], "forward": {"rev-vdW-DF2_zero_point_change_to_the_top_eV": -0.11, "rev-vdW-DF2_prefactor_over_the_top_at_300_°C_per_s": "4.6e+13", "log10_rate_constant_per_s": {"rev-vdW-DF2": [-10.5, -6.2, -3.2], "r²SCAN+rVV10": [-12.5, -7.8, -4.5], "optB88-vdW": [-9.8, -5.6, -2.7], "RPBE": [-8.7, -4.7, -1.9], "range": [3.8, 3.1, 2.6], "range_without_RPBE": [2.7, 2.2, 1.8]}}, "backward": {"rev-vdW-DF2_zero_point_change_to_the_top_eV": -0.08, "rev-vdW-DF2_prefactor_over_the_top_at_300_°C_per_s": "3.0e+13", "log10_rate_constant_per_s": {"rev-vdW-DF2": [2.5, 4.5, 5.9], "r²SCAN+rVV10": [1.5, 3.7, 5.2], "optB88-vdW": [3.3, 5.1, 6.4], "RPBE": [4.4, 6.0, 7.2], "range": [2.9, 2.3, 2.0], "range_without_RPBE": [1.8, 1.4, 1.2]}}}, "in_rev-vdW-DF2": {"apart": {"SiH4*": "Si to 2 Mo; H to 1 Mo (×2)", "I*": "I to 2 Mo", "HI*": "I to 2 Mo", "SiH3*": "Si to 2 Mo; H to 1 Mo"}, "along_the_path": {"before": {"eV_against_the_top_on_the_structures_mesh": -1.41, "parting_Si1–H5_Å": 1.49, "forming_H5–I6_Å": 3.56, "bonded": "I to 2 Mo"}, "top": {"eV_against_the_top_on_the_structures_mesh": 0.0, "parting_Si1–H5_Å": 2.04, "forming_H5–I6_Å": 1.8, "bonded": "Si to 1 Si; I to 2 Mo"}, "after": {"eV_against_the_top_on_the_structures_mesh": -0.11, "parting_Si1–H5_Å": 2.8, "forming_H5–I6_Å": 1.69, "bonded": "Si to 1 Si; I to 1 Mo"}}, "at_the_top": {"bonds_to_the_slab_Å": {"Si1–Si(s)": [2.45], "I6–Mo(s)": [2.78, 3.33]}, "own_bonds_Å": {"Si1–H2": 1.5, "Si1–H3": 1.5, "Si1–H4": 1.5, "H5–I6": 1.8}, "bader_charge_e": -0.09, "bader_charges_e": {"Si1": 1.95, "H2": -0.64, "H3": -0.64, "H4": -0.62, "H5": -0.1, "I6": -0.04}, "work_function_eV": {"clean": 4.92, "with_it": 4.65}, "d_band_centre_of_the_bonded_atoms_when_clean_eV": -0.32, "largest_move_of_a_slab_atom_Å": 0.14, "wavenumbers_cm-1": "274i 37 54 60 112 161 204 270 317 452 539 827 856 913 1137 2079 2093 2128", "structure_Å": "Si1 0.00 0.00 2.46; H2 -0.77 1.02 3.23; H3 1.11 -0.56 3.31; H4 -0.93 -1.15 2.20; H5 1.50 1.37 2.26; I6 3.05 2.12 1.74; Si(s) 0.28 0.60 0.10; Mo(s) 4.48 3.34 -1.01; Mo(s) 2.61 1.32 -0.88"}}, "run_times": ["a search for a fragment's poses with the learned potential PET-MAD (59 atoms): 253 s on 16 vCPUs (AMD EPYC).", "a search for a step's saddles with the learned potential PET-MAD (60 atoms): 2,853 s on 16 vCPUs (AMD EPYC).", "rev-vdW-DF2 search for a saddle and its ends in our DFT code, with the learned potential PET-MAD choosing the steps (60 atoms): 400 s on 16 vCPUs (Intel Xeon).", "rev-vdW-DF2 relaxation of a slab in our DFT code (54 atoms): 20 s on 16 vCPUs (AMD EPYC).", "rev-vdW-DF2 single point on a slab in our DFT code, with a search for lower electronic states, 3 runs (54 to 60 atoms): 19 to 332 s each on 16 vCPUs (AMD EPYC, Intel Xeon).", "r²SCAN+rVV10 single point on a slab in our DFT code, with a search for lower electronic states, 2 runs (54 to 60 atoms): 75 to 106 s each on 16 vCPUs (AMD EPYC, Intel Xeon).", "optB88-vdW single point on a slab in our DFT code, with a search for lower electronic states, 2 runs (54 to 60 atoms): 41 to 51 s each on 16 vCPUs (AMD EPYC).", "RPBE single point on a slab in our DFT code, with a search for lower electronic states, 2 runs (54 to 60 atoms): 40 to 48 s each on 16 vCPUs (Intel Xeon).", "searches for saddles and their ends with a learned potential, and not DFT (60 atoms): 6 s on one shared H100.", "rev-vdW-DF2 force constants of an adsorbate by finite differences in our DFT code (60 atoms): 569 s on 16 vCPUs (Intel Xeon)."]}